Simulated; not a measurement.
{"formula": "Co2GaGe", "space_group": "P4/mmm", "property": "magnetic ordering temperature, exchange couplings and magnons", "method": {"name": "r²SCAN linear response, with a classical Monte Carlo", "program": "The DFT code and UppASD 6.0.2"}, "notes": ["The spins are turned slightly, with all the electrons free to relax, and the energy is mapped on E = −Σ J e·e over pairs of unit vectors, so a positive J favours parallel spins.", "The Curie–Weiss temperature is much rougher than an ordering temperature, and can have the wrong sign where couplings compete.", "A coupling's neighbours are the number of such pairs that an atom of its first site has, on average.", "The remaining notes are on the crystal's structure and ground state.", "r²SCAN puts the magnetic metals Cr, Fe and Co too low in energy beside many of their compounds, so one that has been made can seem unstable, most of all where that element is among its competing phases.", "r²SCAN can give a metal moments that are too large, or that the real one lacks, and can choose the wrong order."], "caution": "Some of these results are doubtful; see the notes after them.", "structure": {"cell": {"a": 2.869, "c": 5.744}, "sites": [["Co", "2g", 0, 0, 0.259], ["Ga", "1c", 0.5, 0.5, 0], ["Ge", "1d", 0.5, 0.5, 0.5]], "relaxed_in": "r²SCAN", "starting_structure": "a calculated one from the Alexandria database"}, "values": {"curie_temperature_K": 349, "mean_field_temperature_K": 449, "curie_weiss_temperature_K": 449, "model_keeps_the_order": true, "magnon_bandwidth_meV": 608, "spin_wave_stiffness_meV_Å2": 956, "exchange_stiffness_pJ_per_m": 12, "mean_spins_with_what_they_induce_μB": {"Co": 0.73}, "chief_couplings": [{"pair": "Co–Co", "distance_Å": 2.77, "neighbours": 1, "J_meV": 19.0}, {"pair": "Co–Co", "distance_Å": 2.87, "neighbours": 4, "J_meV": 18.7}, {"pair": "Co–Co", "distance_Å": 2.98, "neighbours": 1, "J_meV": 19.4}, {"pair": "Co–Co", "distance_Å": 3.99, "neighbours": 4, "J_meV": -2.5}, {"pair": "Co–Co", "distance_Å": 4.06, "neighbours": 4, "J_meV": -3.2}, {"pair": "Co–Co", "distance_Å": 4.13, "neighbours": 4, "J_meV": -4.0}, {"pair": "Co–Co", "distance_Å": 5.74, "neighbours": 6, "J_meV": 6.0}]}, "ground_state": {"method": "r²SCAN", "program": "dft", "energy_above_hull_meV_per_atom": 90, "magnetic_order": "ferromagnetic"}, "notes_on_the_results": {"notes": ["In this calculation it is a metal.", "All of one atom's couplings add up to: Co +116 meV. The model fades them out between 12 and 24 Å, and each sum is of the faded ones, though the chief couplings are given whole.", "In the model this order is stable against every small turn, so no spiral, canting or other order lies lower.", "Moments this small change their size as they turn, which the model leaves out, so the temperatures may be wrong by a factor of two or more. Couplings that oppose this order cancel 41% of those that favour it. The Monte Carlo's figure is sensitive to errors in that share.", "The magnons are from linear spin-wave theory without anisotropy. The higher magnons would be broadened by the electrons' spin flips. The model holds these small moments at a fixed size, so its magnons may be far off.", "The response is on a k-mesh of 1,728 points, with a smearing of 0.1 eV.", "A metal's distant couplings converge slowly. In our test on 142 metals of up to 16 atoms, by the force theorem, a k-mesh 1.5 times as fine, with the couplings faded out by 36 Å, changed the mean-field temperature by a median 1%. It changed those stiffnesses and magnon speeds that we would give as values by a median 3%, and one in ten by over 14%, and it reversed the order's stability against small turns in 9 of the metals."]}, "run_times": {"this_property": ["r²SCAN single point (4 atoms, 294 k-points, spin-polarised, light settings): 9 s on 4 vCPUs (Intel Xeon).", "r²SCAN single point with exchange couplings (4 atoms, 1,728 k-points, spin-polarised): 8.7 min on 4 vCPUs (Intel Xeon).", "UppASD, classical Heisenberg Monte Carlo temperature scan with the model's ground state and spin waves (2 spins and 2,484 couplings per cell, supercells of some thousands of spins): 8.4 min on 4 vCPUs (Intel Xeon).", "Together these used 69 vCPU-minutes."]}}